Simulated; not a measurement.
{"formula": "Mg2Ag2Au3", "space_group": "C2/m", "property": "Bader charges", "method": {"name": "r²SCAN, with Bader's analysis of the density", "program": "our DFT code", "known_error": "In our tests on over 100 crystals, our DFT code's and VASP's mean charges of an element differed by 0.01 e in the median, and by about 0.3 e at most, in perchlorates, where our DFT code's match a calculation with all the electrons."}, "notes": ["Sites are numbered by element in the order of the structure's list, and are given only where an element's atoms differ by 0.05 e or more.", "A Bader charge is not an oxidation state: in a salt it's usually smaller, and in an alloy it also counts how the atoms share the space.", "Our own script averages the atoms' charges, and gives any maximum of the density on a bond between two like atoms of a non-metal or metalloid to those atoms.", "Electrons between the atoms, as in an electride, count as an atom's unless the density has a maximum there.", "The values leave out spin–orbit coupling."], "values": {"mean_charges_e": {"Mg": 1.6, "Ag": -0.3, "Au": -0.87}, "charges_of_unlike_sites_e": {"Au1": -1.26, "Au2": -0.67}, "mean_basin_volumes_Å3": {"Mg": 6.0, "Ag": 19.8, "Au": 23.5}}, "structure": {"cell": {"a": 9.14, "b": 4.121, "c": 6.576, "beta": 99.09}, "sites": [["Mg", "4i", 0.2928, 0, 0.8368], ["Ag", "4i", 0.4222, 0, 0.279], ["Au", "2a", 0, 0, 0], ["Au", "4i", 0.1413, 0, 0.4268]], "relaxed_in": "r²SCAN", "starting_structure": "a calculated one from the Alexandria database"}, "ground_state": {"method": "r²SCAN", "program": "our DFT code", "energy_above_hull_meV_per_atom": 53, "magnetic_order": "none"}, "run_times": {"this_property": ["Our DFT code, r²SCAN single point with Bader charges (7 atoms, 768 k-points): 22 s on 16 vCPUs (Intel Xeon)."]}}